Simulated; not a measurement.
{"property": "capture of carriers at a defect's level", "host": "β-Si₃N₄", "formula": "Si3N4", "space_group": "P6_3/m", "defect": "an interstitial Ti", "symbol": "Ti_i", "level": "(+2/+1)", "series": ["Capture at the levels of Ti_i in β-Si₃N₄", "Capture at the (+2/+1) level of Ti_i in β-Si₃N₄, alone and with a neighbouring defect", "Capture at the (+2/+1) level of interstitials in β-Si₃N₄", "Capture at the (+2/+1) level of interstitial Ti, in several hosts"], "method": "Every value is calculated by DFT, and not measured, in our plane-wave PAW DFT code. Each is under its method's name: the screened hybrid HSE06; DD-r²SCAN, which is r²SCAN with a share of 1/ε∞ = 0.248 of unscreened exact exchange; the middle-range hybrid HISS; or plain r²SCAN, whose gap is too narrow. The cell has 168 sites, on r²SCAN's lattice, with one mean-value k-point and smooth cutoffs centred on 480 eV (HSE06 and HISS) and 510 eV (DD-r²SCAN and r²SCAN). Each charge's start came from a search of many sites, shapes and spins in r²SCAN and HSE06. HSE06 relaxed those starts. To find two states that a downhill path joins, one charge's structure is then given the other charge and relaxed. Each method relaxed both states at those spins, and followed each along the line through the minima, with closed shells kept unpolarised. Lower electronic states were searched for at both minima's structures, and not at the other points. The points take a looser SCF tolerance than the default, which moved a test's energy by under 0.2 meV. Where the carrier leaves its orbital on the defect, the difference of the two curves is extended as a straight line. Levels have Kumagai and Oba's correction (Phys. Rev. B 89, 195205), and count from that method's own band edges. The ions beyond the cell are added, as a second vibration that a point charge displaces, to the relaxation energies, Huang–Rhys factors, light, barriers and cross-sections. Cross-sections follow Alkauskas, Yan and Van de Walle (Phys. Rev. B 90, 075202), on each method's anharmonic curves. All take HSE06's electron–phonon coupling with the bands within 26 meV of the edge, uncorrected for the cell's charge, and a point charge's Sommerfeld factor at HSE06's harmonic mean mass. That analysis is by our own code. There is no spin–orbit coupling, dispersion term, vibrational entropy or narrowing of the gap by vibrations.", "lab_check": {"result": "This kind missed most of the marks that were set before it was compared with measurements. Only its levels passed. The figures are HSE06's, mostly for Si, Ge and GaN, and no gate oxide or silicon nitride was checked.", "levels": "Passed in HSE06 and DD-r²SCAN, and missed in the other two. 55 of 57 were found, and missed by 0.13 eV on average (10% of the gap), and by up to 0.67. DD-r²SCAN's missed by 0.13, HISS's by 0.18 and r²SCAN's by 0.28. Differences within a host missed by 0.14 eV, which is 90% of their mean size, though those over 0.2 eV had the right sign in 93% of pairs. The only three in oxides (Ga₂O₃ and ZnO) were all about 0.4 eV too shallow (34 to 71% of their depth). HSE06's gaps of GaN and AlN are 8% too narrow, and the other hybrids' 5 to 16% too wide. Oxides' gaps may be further off.", "relaxation_energies": "Missed. 20 were too large by 0.17 eV on average (53% of the measured mean), as an offset and not a factor, and the other hybrids' were larger still. In GaN about 0.07 eV of that comes from how the measured ones are defined. Changes within a host were good to 28%, and those over 0.1 eV had the right sign in 96% of pairs. Ten phonon energies were 37% too low, largely as they leave out the ions beyond the cell.", "light": "Missed. All 16 energies were too low, by 0.45 eV on average (17%; DD-r²SCAN's missed by 12% and HISS's by 11%) and by up to 1.3 in ZnO, though changes over 0.2 eV within a host all had the right sign. Ten widths in GaN were within 11% on average, but their order was unreliable.", "cross_sections": "Missed badly. 30 of 44 got a value. The 16 that release under three times their relaxation energy were off by a median factor of 10, and by up to 10⁵. The other 14 were off by a median factor of about 6,000, and by up to 10¹⁰ or more, nearly all too low, as were all 7 at attractive centres.", "barriers": "Missed. The cross-sections' own had a value for only 11, which missed by 0.02 eV on average, or as much as their size. Of the 16 classical barriers on the curves, 8 were under 0.1 eV, and the rest were 0.12 to 2.3 eV. So a high barrier or a small cross-section here doesn't show that the real capture is slow."}, "known_error": "A random sample, of 69 levels of 25 defects, was repeated in HSE06 in a cell about twice as large, at one k-point. In gaps over 2 eV the levels moved by 0.3% of the gap on average, the relaxation energies by 1.5% of their mean and the barriers by 5% of theirs. In narrower gaps those were 1.3%, 7% and 27%, the last mostly in a few cases. Cross-sections typically moved under twofold, but at worst by over 10⁵ (in Ge). By the later, fuller set of those repeats, about one in nine distances between the minima, and one in seven Huang–Rhys factors, moved by 10% or more. Searching 26 crossings in all coordinates changed their barriers by about 20% of their mean, and lowered 5 by over 0.1 eV. In a small cell, VASP's HSE06 repeated 172 sums of the two relaxation energies to 0.3% of their mean in the wider gaps, and to 0.5% in the narrower. In one more it ended in another electronic state, and was 55% higher. A barrier that rests on an extended curve is rough. Searching 47 defects again, with three times the random moves, found a state that was over 0.1 eV lower at 5 of their 154 stable charges (3%), all in oxides.", "definitions": "Q is the mass-weighted distance along the straight line from the higher charge's minimum (x = 0) to the lower's (x = 1). A charge's relaxation energy is its energy at the other's structure above its own minimum. Its phonon energy is from the cell's curvature along Q about that minimum, and its Huang–Rhys factor counts the phonons in its relaxation. A barrier on the curves is the least classical energy at which the two states meet, with the carrier at its band's edge. Tunnelling or a crossing off the line can make a real activation energy far lower, and a repulsive centre's field adds to it. Marcus's is (released − λ)²/4λ, for the mean relaxation energy λ, where the two are within twofold. A capture is inverted if it releases more than the final charge's relaxation energy. Light's energies are vertical ones, between the level and that band's edge. They're given where they lie in the gap and both charges keep the carrier on the defect, and don't show that it glows. A width is at half height, for a Gaussian. It takes one vibration along the line for all those in the cell, and so is narrower than they would give wherever soft and stiff ones both take part. A cross-section is for direct capture by many phonons alone, into one final structure, and is the coefficient over √(3kT/m), with the density-of-states mass. It leaves out capture through excited or hydrogen-like states, other vibrations, Auger capture and light, so a real one can be far larger. The carrier is taken to be in its band, though many oxides trap holes by themselves. A host's atom between the sites, with an empty site beside it, has sometimes just swung aside by about 1 Å, with its bonds whole. A small v is a vacancy.", "band_gap_eV": {"HSE06": 5.77, "DD-r²SCAN": 6.95, "HISS": 6.62, "r²SCAN": 4.99}, "level_above_valence_band_eV": {"HSE06": 2.77, "DD-r²SCAN": 3.34, "HISS": 3.37, "r²SCAN": 2.03}, "distance_between_the_minima_u½Å": {"HSE06": 0.65, "DD-r²SCAN": 0.65, "HISS": 0.64, "r²SCAN": 0.63}, "longest_move_of_an_atom_Å": {"HSE06": 0.04, "DD-r²SCAN": 0.04, "HISS": 0.05, "r²SCAN": 0.04}, "part_of_each_relaxation_energy_from_ions_beyond_the_cell_eV": 0.21, "states": [{"charge": 2, "net_spin_μB": 2, "structure_in_HSE06": "One Ti lies between the sites, with 6 N at 2.39 Å and 6 Si at 2.84 Å. Only an atom's twelve nearest neighbours are counted, and others may be as near as the last.", "relaxation_energy_eV": {"HSE06": 0.51, "DD-r²SCAN": 0.53, "HISS": 0.55, "r²SCAN": 0.49}, "phonon_energy_meV": {"HSE06": 79, "DD-r²SCAN": 81, "HISS": 84, "r²SCAN": 77}, "Huang_Rhys_factor": {"HSE06": 5.5, "DD-r²SCAN": 5.6, "HISS": 5.7, "r²SCAN": 5.3}}, {"charge": 1, "net_spin_μB": 3, "structure_in_HSE06": "One Ti lies between the sites, with 6 N at 2.43 Å and 6 Si at 2.82 Å. Only an atom's twelve nearest neighbours are counted, and others may be as near as the last.", "relaxation_energy_eV": {"HSE06": 0.5, "DD-r²SCAN": 0.52, "HISS": 0.54, "r²SCAN": 0.48}, "phonon_energy_meV": {"HSE06": 76, "DD-r²SCAN": 80, "HISS": 82, "r²SCAN": 75}, "Huang_Rhys_factor": {"HSE06": 5.4, "DD-r²SCAN": 5.6, "HISS": 5.6, "r²SCAN": 5.2}}], "electron_capture": {"reaction": "Ti_i(+2) + e⁻ → Ti_i(+1)", "centre": "attractive", "energy_released_eV": {"HSE06": 2.99, "DD-r²SCAN": 3.61, "HISS": 3.25, "r²SCAN": 2.96}, "barrier_on_the_curves_eV": {"HSE06": "over 2.5", "DD-r²SCAN": "over 2.5", "HISS": "over 2.5", "r²SCAN": "over 2.5"}, "Marcus's_barrier_eV": {"HSE06": "over 2.5", "DD-r²SCAN": "over 2.5", "HISS": "over 2.5", "r²SCAN": "over 2.5"}, "emitted_light_eV": {"HSE06": 2.49, "DD-r²SCAN": 3.08, "HISS": 2.72, "r²SCAN": 2.48}, "its_width_at_0_K_eV": {"HSE06": 0.52, "DD-r²SCAN": 0.53, "HISS": 0.54, "r²SCAN": 0.51}, "absorbed_light_that_frees_the_carrier_eV": {"HSE06": 3.51, "DD-r²SCAN": 4.14, "HISS": 3.8, "r²SCAN": 3.45}, "doubts_on_the_cross_section": "In HSE06 the capture releases over three times its relaxation energy, where one vibration gives far too little, and other routes usually take over. The coupling along the line is very weak, as it is where symmetry forbids it, so other vibrations, or a band just past the edge, may carry the capture. An attractive centre often captures much faster through its hydrogen-like states.", "direct_multiphonon_cross_section_at_300_K_cm²": {"HSE06": "under 1e-24", "DD-r²SCAN": "under 1e-24", "HISS": "under 1e-24", "r²SCAN": "under 1e-24"}, "in_HSE06": {"coupling_eV_per_u½Å": 0.0001, "coupling_taken_at": "Ti_i(+1)", "Sommerfeld_factor_at_300_K": 29.0}}, "hole_capture": {"reaction": "Ti_i(+1) + h⁺ → Ti_i(+2)", "centre": "repulsive", "energy_released_eV": {"HSE06": 2.77, "DD-r²SCAN": 3.34, "HISS": 3.37, "r²SCAN": 2.03}, "barrier_on_the_curves_eV": {"DD-r²SCAN": "over 2.5", "HISS": "over 2.5"}, "Marcus's_barrier_eV": {"HSE06": "over 2.5", "DD-r²SCAN": "over 2.5", "HISS": "over 2.5", "r²SCAN": 1.23}, "emitted_light_eV": {"HSE06": 2.26, "DD-r²SCAN": 2.81, "HISS": 2.82, "r²SCAN": 1.54}, "its_width_at_0_K_eV": {"HSE06": 0.53, "DD-r²SCAN": 0.55, "HISS": 0.56, "r²SCAN": 0.52}, "absorbed_light_that_frees_the_carrier_eV": {"HSE06": 3.27, "DD-r²SCAN": 3.87, "HISS": 3.91, "r²SCAN": 2.51}, "doubts_on_the_cross_section": "In HSE06 the capture releases over three times its relaxation energy, where one vibration gives far too little, and other routes usually take over.", "direct_multiphonon_cross_section_at_300_K_cm²": {"HSE06": "under 1e-24", "DD-r²SCAN": "under 1e-24", "HISS": "under 1e-24", "r²SCAN": "under 1e-24"}, "in_HSE06": {"coupling_eV_per_u½Å": 0.011, "coupling_taken_at": "Ti_i(+2)", "Sommerfeld_factor_at_300_K": 0.00019}}, "agreement_between_methods": {"the_level_lies": {"in the gap's lower half": "HSE06, DD-r²SCAN and r²SCAN", "in the gap's upper half": "HISS"}, "the_lower_barrier_on_the_curves_is": {"the hole's": "HSE06 and r²SCAN", "neither, within 0.05 eV or both too high": "DD-r²SCAN and HISS"}, "the_electron's_capture_is": {"inverted": "HSE06, DD-r²SCAN, HISS and r²SCAN"}, "the_hole's_capture_is": {"inverted": "HSE06, DD-r²SCAN, HISS and r²SCAN"}, "range_of_λ_among_the_hybrids_as_percent_of_its_mean": 7}, "atoms_in_HSE06": {"orbital_that_takes_the_carrier": "By Löwdin's projections at x = 0.5 and one k-point, which can make like atoms differ, it has 92% on Ti1 (mostly d), and 1% on the half of the atoms that is furthest from the defect.", "bonds_and_near_distances_that_change_most_Å_from_+2_to_+1": ["N1–Ti1 2.387 → 2.430", "N2–Ti1 2.387 → 2.430", "N4–Ti1 2.388 → 2.430", "N6–Ti1 2.388 → 2.430", "N3–Ti1 2.387 → 2.430", "N5–Ti1 2.388 → 2.430"], "columns": "atom | place at x = 0, in Å from the defect's middle | move to x = 1, in Å | moments at x = 0 and 1, in μB | Bader charges likewise", "nearest_atoms": ["Ti1 | 0.00 0.00 0.00 | 0.00 0.00 0.00 | 1.66 2.23 | 1.53 1.03", "N1 | 0.96 -2.06 0.71 | 0.02 -0.04 0.01 | 0.01 0.03 | -2.38 -2.40", "N2 | -0.96 2.06 -0.72 | -0.02 0.04 -0.01 | 0.01 0.03 | -2.38 -2.40", "N3 | -1.30 -1.87 -0.72 | -0.03 -0.03 -0.01 | 0.01 0.03 | -2.38 -2.40", "N4 | -2.27 0.20 0.71 | -0.04 0.01 0.01 | 0.01 0.03 | -2.38 -2.40", "N5 | 1.30 1.87 0.71 | 0.03 0.03 0.01 | 0.01 0.03 | -2.38 -2.40", "N6 | 2.27 -0.20 -0.71 | 0.04 -0.01 -0.01 | 0.01 0.03 | -2.38 -2.40"]}, "curves_in_HSE06": {"columns": "x | Q in u½Å | the cell's energy in eV above its own minimum, of Ti_i(+2) | of Ti_i(+1). Brackets mark a point that the curve leaves out, as one charge's electrons are changing their state there or before it, and a dash one that wasn't obtained.", "points": ["-2.87 | -1.86 | 2.601 | 4.367", "-2.11 | -1.37 | 1.401 | 2.832", "-1.39 | -0.90 | 0.602 | 1.670", "-0.67 | -0.44 | 0.141 | 0.823", "0.00 | 0.00 | 0.000 | 0.294", "0.25 | 0.16 | 0.019 | 0.165", "0.50 | 0.32 | 0.077 | 0.073", "0.75 | 0.49 | 0.173 | 0.018", "1.00 | 0.65 | 0.307 | 0.000", "1.69 | 1.09 | 0.870 | 0.139", "2.43 | 1.57 | 1.785 | 0.598", "3.19 | 2.07 | 3.046 | 1.397", "4.00 | 2.59 | 4.719 | 2.596"]}, "host_crystal": {"primitive_cell_Å": ["0.0000 0.0000 -2.9061", "3.8027 -6.5865 0.0000", "-7.6055 0.0000 0.0000"], "supercell_matrix": [[0, 2, 1], [0, 1, -1], [-4, -1, 0]], "nearest_image_Å": 13.2, "means_over_directions_in_r²SCAN": {"optical_permittivity": 4.02, "static_permittivity": 7.75, "mean_longitudinal_optical_phonon_meV": 130}, "masses_of_one_band_and_valley_in_HSE06": {"electron": {"density_of_states": 0.71, "harmonic_mean": 0.47}, "hole": {"density_of_states": 1.0, "harmonic_mean": 0.96}}}, "run_times": ["HSE06 relaxation and search for lower electronic states in our DFT code, 3 runs (169 atoms): 20 to 24 s each on one H100.", "HSE06 in our DFT code: both charges' relaxations, the points of both curves, and the searches for lower electronic states (169 atoms): 160 s on one H100.", "HSE06 relaxation of the perfect supercell, and band edges in the primitive cell, in our DFT code (168 atoms): 27 s on one H200.", "HSE06 electron–phonon couplings with the band edges in our DFT code (169 atoms): 139 s on one H100.", "DD-r²SCAN in our DFT code: both charges' relaxations, the points of both curves, and the searches for lower electronic states (169 atoms): 196 s on one H100.", "DD-r²SCAN relaxation of the perfect supercell, and band edges in the primitive cell, in our DFT code (168 atoms): 17 s on one H200.", "HISS in our DFT code: both charges' relaxations, the points of both curves, and the searches for lower electronic states (169 atoms): 206 s on one H100.", "HISS relaxation of the perfect supercell, and band edges in the primitive cell, in our DFT code (168 atoms): 37 s on one H200.", "r²SCAN in our DFT code: both charges' relaxations, the points of both curves, and the searches for lower electronic states (169 atoms): 443 s on 32 vCPUs (AMD EPYC).", "r²SCAN relaxation of the perfect supercell, and band edges in the primitive cell, in our DFT code (168 atoms): 12 s on 32 vCPUs (AMD EPYC)."]}